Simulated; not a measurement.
{"formula": "MgSe2O5", "space_group": "Pbcn", "property": "Seebeck coefficient against doping and temperature", "of": {"carriers": "electrons"}, "method": {"name": "Boltzmann equation at a constant relaxation time, on HSE06's bands with spin–orbit coupling, as our own script fitted them to its levels and r²SCAN's", "program": "The DFT code and BoltzTraP2 26.3.1", "known_error": "In our only tests with gaps over 1 eV in r²SCAN, on three oxides and TiCoSb, whose gaps reach 2.2 eV, it fell short of all 14 measured coefficients, typically by a third. Our checks add no k-points between the lines that a note describes, so a value can occasionally be off by several times what they show, above all where many bands cross near an edge, as in a supercell."}, "notes": ["Each mass is that of one parabolic band with as many electrons and the same conductivity or Seebeck coefficient.", "The values without an axis are for grains of all orientations side by side.", "While one sign of carrier conducts, the coefficient depends on how the relaxation time changes with energy, and not on its length. The second set of values has scattering in proportion to the density of states, which in doped crystals missed measurements by more, nearly always falling short, and sometimes had the wrong sign.", "The highest power factor is sought among the dopings of 10¹⁷ to 10²¹ per cm³ that give the coefficient the carriers' own sign, and leave the Fermi level within 0.5 eV of the gap.", "Doping only moves the Fermi level in the static crystal's bands, which is crude at 10²¹ per cm³. Phonon drag and polarons are left out, and whether the crystal can be so doped or so heated isn't calculated.", "The remaining notes are on the crystal's structure and ground state.", "The gap in r²SCAN is typically 20 to 30% too narrow, by our tests."], "structure": {"cell": {"a": 6.825, "b": 10.39, "c": 6.044}, "sites": [["Mg", "4c", 0, 0.0601, 0.25], ["Se", "8d", 0.1329, 0.3456, 0.0304], ["O", "4c", 0, 0.4315, 0.25], ["O", "8d", 0.1576, 0.0679, 0.5477], ["O", "8d", 0.1912, 0.2086, 0.1572]], "relaxed_in": "r²SCAN", "starting_structure": "a calculated one from the Materials Project"}, "values": {"net_doping_per_cm3": [1e+18, 1e+19, 1e+20, 1e+21], "seebeck_coefficient_microvolt_per_K": {"300 K": [-526, -329, -147, -28], "600 K": [-613, -415, -223, -67], "900 K": [-666, -468, -273, -105]}, "seebeck_coefficient_with_scattering_by_density_of_states_microvolt_per_K": {"300 K": [-479, -284, -108, 7], "600 K": [-561, -364, -172, -10], "900 K": [-608, -410, -214, -39]}, "seebeck_coefficient_by_axis_microvolt_per_K": {"a": {"300 K": [-531, -334, -153, -40], "600 K": [-624, -426, -234, -79], "900 K": [-680, -482, -287, -119]}, "b": {"300 K": [-525, -328, -146, -14], "600 K": [-608, -410, -217, -53], "900 K": [-657, -459, -264, -96]}, "c": {"300 K": [-525, -328, -146, -33], "600 K": [-613, -415, -223, -70], "900 K": [-666, -468, -274, -105]}}, "conductivity_over_relaxation_time_1e18_per_ohm_m_s": {"300 K": [0.023, 0.23, 2.2, 17], "600 K": [0.021, 0.21, 2.0, 15], "900 K": [0.018, 0.18, 1.7, 13]}, "conductivity_over_relaxation_time_by_axis_1e18_per_ohm_m_s": {"a": {"300 K": [0.011, 0.11, 1.1, 10], "600 K": [0.011, 0.11, 1.1, 9.2], "900 K": [0.01, 0.1, 0.99, 8.2]}, "b": {"300 K": [0.025, 0.25, 2.4, 16], "600 K": [0.022, 0.22, 2.1, 14], "900 K": [0.018, 0.18, 1.8, 12]}, "c": {"300 K": [0.033, 0.33, 3.2, 24], "600 K": [0.03, 0.3, 2.9, 21], "900 K": [0.025, 0.25, 2.5, 19]}}, "fermi_level_above_the_conduction_band_bottom_eV": {"300 K": [-0.09, -0.03, 0.05, 0.25], "600 K": [-0.24, -0.12, 0.01, 0.23], "900 K": [-0.42, -0.24, -0.05, 0.2]}, "conductivity_mass_in_electron_masses": {"300 K": [1.2, 1.2, 1.3, 1.7], "600 K": [1.3, 1.4, 1.4, 1.9], "900 K": [1.6, 1.6, 1.6, 2.2]}, "seebeck_mass_in_electron_masses": {"300 K": [1.3, 1.3, 1.3, 0.94], "600 K": [1.3, 1.3, 1.3, 1.1], "900 K": [1.3, 1.3, 1.3, 1.3]}, "highest_power_factor_over_relaxation_time_1e10_W_per_m_K2_s": {"300 K": 4.9, "600 K": 11, "900 K": 17}, "doping_at_that_power_factor_per_cm3": {"300 K": 1e+20, "600 K": 2e+20, "900 K": 4e+20}, "seebeck_coefficient_at_that_power_factor_microvolt_per_K": {"300 K": -137, "600 K": -158, "900 K": -167}, "gap_of_these_bands_eV": 4.39}, "ground_state": {"method": "r²SCAN", "program": "dft", "energy_above_hull_meV_per_atom": 0, "magnetic_order": "none"}, "notes_on_the_results": {"notes": ["The bands are r²SCAN's, corrected by a fit to HSE06's own levels at 36 k-points. Near the edges the fit misses a point that is left out of it by about 1 meV, on average.", "The bands have a gap of 4.39 eV, against a gap of 3.50 eV in r²SCAN with spin–orbit coupling.", "Within 0.3 eV of their bottom, the conduction bands have minima at Γ (one valley).", "The sums count the calculated bands' states within 1.2 eV of the band edges, with BoltzTraP2's limit on the Fermi function's argument (fd._FD_XMAX) set to 60. For the second set, our script finds the mean squared velocity at each energy in bins of 0.005 meV, on up to eight randomly shifted k-meshes.", "BoltzTraP2 interpolated the bands from 205 k-points that symmetry leaves distinct, and misses further points near the edges by about 1 meV. The crystal's lattice planes lie up to 10.4 Å apart, so each k-point near a band edge was put on a line of 12 across the zone, at right angles to those planes. As a check, the sums were repeated with lines of half as many, and with a Fourier series that is smoother from one line to the next, each time with other random shifts. That changes the given tables of Seebeck coefficients and conductivities by 4% or less, with a coefficient's size taken as at least 86 μV/K and at most 500."]}, "run_times": {"this_property": ["r²SCAN+SOC single point with band energies, 6 runs (32 atoms, 24 k-points): from 18 s (bands at 2 k-points) to 69 s (bands at 53 k-points) on 16 vCPUs (AMD EPYC), summing to 4.2 min.", "Gaussian-process model of a hybrid's correction to the bands, 3 runs: 1 to 2 s each on 4 vCPUs (AMD EPYC), summing to 5 s.", "HSE06+SOC single point with band energies, 5 runs (32 atoms, 12 k-points, bands at 6 k-points, light settings): 2.0 to 2.2 min each on 32 vCPUs (AMD EPYC), summing to 10 min.", "r²SCAN+SOC single point with band energies, 2 runs (32 atoms, 24 k-points): 2.2 min (bands at 48 k-points) and 3.3 min (bands at 47 k-points) on 16 vCPUs (Intel Xeon).", "BoltzTraP2, band interpolation and Boltzmann transport, 3 runs (32 atoms, 13 bands): from 15 s (147 irreducible k-points) to 18 s (205 irreducible k-points) on 4 vCPUs (Intel Xeon), summing to 49 s.", "BoltzTraP2, band interpolation and search for valleys (32 atoms, 13 bands, 116 irreducible k-points): 3 s on 4 vCPUs (Intel Xeon).", "Together these used 8.2 vCPU-hours."]}}